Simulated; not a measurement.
{"formula": "BaAu3In3", "space_group": "Pmmn", "property": "orbital make-up of the electronic states", "method": {"name": "r²SCAN, with Löwdin's projections of the states", "program": "our DFT code", "known_error": "In our tests on 61 crystals, our DFT code and VASP agreed within 0.05 eV on a centre and 1 point on a share nine times in ten, but another choice of orbitals often changes a share by 10 to 60% of itself, and typically moves a centre by 0.1 eV, or by 0.3 for an early metal's d and 0.7 for a metal's p."}, "notes": ["Our DFT code projects the states on free atoms' orbitals, made orthogonal by Löwdin's method, and our own script averages over energy, so counts and shares are approximate.", "A shell's centre is the mean energy of the middle 80% of its filled states, over all its element's atoms, and its marks are the means around their 10% and 90% points. Its count includes its share of the bonds, so a formally empty shell has one too.", "Energies are from the Fermi level, and states are counted down to −12 eV, or −17 for Ba 5p, In 5s and In 5p. A shell may have gaps between its marks, so its centre is a mean and needn't be a level. Weight in a distant band can pull a mark far out, and the centre too.", "Densities of states are of both spins, and are converged to about 5%, except beside narrow peaks and in dips. Those at the Fermi level are averaged over about 0.1 eV, so beside a steep edge they take in its tail.", "The rest of the states lies in shells that aren't named, such as most elements' outer s, or in no orbital, as between the atoms. Most metals' empty p shells aren't projected on, so their neighbours' counts and shares take in part of that weight.", "The empty d shell of Ba is projected on for the shares, and not for the counts.", "The d shell of Ba is wide enough to take in part of the neighbours' states, so its weight at the Fermi level can be too high.", "These states are calculated without spin–orbit coupling, which would split Au 5d, Ba 5p and In 5p."], "structure": {"origin_choice": 2, "cell": {"a": 4.652, "b": 7.889, "c": 9.254}, "sites": [["Ba", "2a", 0.25, 0.25, 0.2309], ["Au", "2b", 0.25, 0.75, 0.4473], ["Au", "4e", 0.25, 0.025, 0.9107], ["In", "2b", 0.25, 0.75, 0.1307], ["In", "4e", 0.25, 0.0551, 0.6131]], "relaxed_in": "r²SCAN", "starting_structure": "a calculated one, made by putting other elements into a structure from the Materials Project or the Crystallography Open Database and relaxing it with the learned potential PET-OMat"}, "values": {"filled_shells": {"Ba 5p": {"electrons_per_atom": 6.0, "centre_eV": -13.78, "lower_mark_eV": -13.9, "upper_mark_eV": -13.2}, "Au 5d": {"electrons_per_atom": 9.7, "centre_eV": -4.73, "lower_mark_eV": -5.8, "upper_mark_eV": -3.5}, "In 5s": {"electrons_per_atom": 1.3, "centre_eV": -5.39, "lower_mark_eV": -8.4, "upper_mark_eV": -1.2}, "In 5p": {"electrons_per_atom": 2.3, "centre_eV": -3.15, "lower_mark_eV": -7.2, "upper_mark_eV": -0.4}}, "states_at_the_fermi_level_per_eV_per_atom": 0.38, "mean_states_per_eV_per_atom_in_ranges_from_the_fermi_level": {"−1.5 to 0 eV": 0.4, "−0.3 to 0 eV": 0.39, "0 to 0.3 eV": 0.33, "0 to 1.5 eV": 0.32}, "shares_at_the_fermi_level_percent": {"In 5p": 51, "Ba 5d": 16, "In 5s": 10, "Au 5d": 9, "the rest": 14}, "states_at_the_fermi_level_per_eV_per_atom_of_its_element": {"Ba 5d": 0.43, "Au 5d": 0.077, "In 5s": 0.088, "In 5p": 0.45}}, "ground_state": {"method": "r²SCAN", "program": "our DFT code", "energy_above_hull_meV_per_atom": 0, "magnetic_order": "none"}, "notes_on_the_results": {"notes": ["Within 1.5 eV of the Fermi level the density of states, per eV and atom and averaged over about 0.1 eV, is highest (0.46) at −0.90 eV. Within 1.5 eV of the Fermi level it is lowest (0.26) at the upper end of that range."]}, "run_times": {"this_property": ["Our DFT code, r²SCAN single point with density of states, 2 runs (14 atoms, 160 k-points, 882-point k-mesh for the density of states): 71 to 81 s each on 16 vCPUs (Intel Xeon).", "Of these, the runs added for the analysis of the shells (methods run: r²SCAN) used 19 vCPU-minutes.", "Of these, the runs added for the analysis of the Fermi level (methods run: r²SCAN) used 22 vCPU-minutes.", "A calculation may also rest on runs that weren't added for it."]}}